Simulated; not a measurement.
{"formula": "NaCoRuCl6", "space_group": "C2", "property": "magnetic ordering temperature, exchange couplings and magnons", "method": {"name": "r²SCAN+U (U = 2.3 eV on Co) fit to collinear orders' energies, with a classical Monte Carlo", "program": "The DFT code and UppASD 6.0.2", "known_error": "On oxides and fluorides with a U it was mostly too low, and came within a quarter of the measured ordering temperature for 7 of 9 in our first test but only 1 of 11 in a second, where it gave 0.1 to 2 times the measured one, and it was far too high for a ferromagnetic iodide."}, "notes": ["These values belong to the calculated collinear order, which may well not be the real one, and another order would have others.", "The couplings are from the energies of collinear orders, with the relaxed crystal held. 19 runs were made, in cells of up to 36 atoms. The k-meshes have 24 to 48 points.", "The Curie–Weiss temperature is much rougher than an ordering temperature, and can have the wrong sign where couplings compete.", "A coupling's neighbours are the number of such pairs that an atom of its first site has, on average.", "With a U the couplings and magnons may still be too strong. Classical spins order too low, which can hide that in the temperature.", "The remaining notes are on the crystal's structure and ground state.", "The crystal's structure is within 0.1 Å of space group P312.", "r²SCAN+U can choose the wrong magnetic order, or give one to a crystal that really has none.", "With a U, an order of the d orbitals can distort a crystal far more than it really does."], "caution": "Some of these results are doubtful; see the notes after them.", "structure": {"cell": {"a": 6.244, "b": 10.713, "c": 6.134, "beta": 90.52}, "sites": [["Na", "2a", 0, 0, 0], ["Co", "2b", 0, 0.6714, 0.5], ["Ru", "2b", 0, 0.334, 0.5], ["Cl", "4c", 0.1365, 0.4986, 0.7231], ["Cl", "4c", 0.1713, 0.1863, 0.7215], ["Cl", "4c", 0.1858, 0.8249, 0.7211]], "relaxed_in": "r²SCAN+U (U = 2.3 eV on Co)", "starting_structure": "a calculated one from the Alexandria database"}, "values": {"neel_temperature_K": null, "mean_field_temperature_K": null, "curie_weiss_temperature_K": -1.7, "model_keeps_the_order": null, "magnon_bandwidth_meV": null, "mean_spins_with_what_they_induce_μB": {"Co": 3.0, "Ru": 1.0}, "chief_couplings": [{"pair": "Co–Ru", "distance_Å": 3.58, "neighbours": 2, "spins": "parallel", "J_meV": 1.82}, {"pair": "Co–Ru", "distance_Å": 3.61, "neighbours": 1, "spins": "opposed", "J_meV": -4.53}, {"pair": "Co–Ru", "distance_Å": 7.08, "neighbours": 2, "spins": "parallel", "J_meV": -0.16}, {"pair": "Ru–Ru", "distance_Å": 6.13, "neighbours": 2, "spins": "parallel", "J_meV": 0.27}, {"pair": "Ru–Ru", "distance_Å": 6.2, "neighbours": 4, "spins": "opposed", "J_meV": 0.56}]}, "ground_state": {"method": "r²SCAN+U", "program": "dft", "energy_above_hull_meV_per_atom": 14, "magnetic_order": "antiferromagnetic"}, "notes_on_the_results": {"notes": ["They are fitted to E = −Σ J e·e over pairs of unit vectors, so a positive J favours parallel spins. There are 12 couplings, out to 7.2 Å, which take in those of longer bonds. Of the couplings, 7 are too small to tell from none, and taken as none. The fit has no separate term for one bond within that reach, at 7.12 Å, so its coupling is either missing or taken in by others. The fit misses the energies by 0.10 meV per spin, where those energies span 8.6 meV per spin. With only 7 of the couplings it misses by 0.19, so the others may be standing in for something else, and the results are rough.", "All of one atom's couplings add up to: Co +7.84, Ru +6.14 meV. In such a sum each counts as positive where it favours this order. In the model, parallel spins lie 3.4 meV per spin above this order, with the structure held.", "Cooled in UppASD, the model ends in another collinear order, 0.06 meV per spin below this order. That gain is 1.7% of the cooled state's energy. In that state the Ru–Ru pairs at 6.13 Å that are parallel in this order have a mean cosine of −1.00, and the Co–Ru pairs at 7.08 Å that are parallel in this order have a mean cosine of −1.00. The gain is under twice what the fit misses its own energies by, so it doesn't show which state is really lower.", "In a classical Monte Carlo (UppASD) the cooled state orders at 8.9 K, against 28 K in mean field. Since that state isn't the collinear order that was calculated, neither of its temperatures is given as a value.", "With the same couplings, quantum spins that all had one S would have mean-field and Curie–Weiss temperatures (S + 1)/S times as large as these classical ones. But the model's moments differ in size, and if the real spins do too, no such factor holds.", "The remaining notes are on the crystal's structure and ground state.", "The crystal's relaxation began in space group P312 with 9 atoms in the primitive cell, and didn't keep that symmetry.", "The crystal has moments on Ru, which has no U, and in our tests on such compounds the gap in r²SCAN+U was typically a third of HSE06's.", "The ground state leaves out spin–orbit coupling, which is strong on Ru, and can change or remove the moments, and with them the order and any gap."]}, "run_times": {"this_property": ["r²SCAN+U single point, 19 runs (spin-polarised): from 20 s (36 atoms, 24 k-points) to 4.0 min (36 atoms, 36 k-points) on 16 vCPUs, summing to 21 min.", "UppASD, classical Heisenberg Monte Carlo temperature scan with the model's ground state (4 spins and 16 couplings per cell, supercells of some thousands of spins): 22 s on 16 vCPUs (AMD EPYC).", "Together these used 5.7 vCPU-hours."]}}